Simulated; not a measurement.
{"formula": "ScFe2B2C", "space_group": "I4/mmm", "property": "plasma frequency and Fermi velocity", "method": {"name": "r²SCAN", "program": "The DFT code and BoltzTraP2 26.3.1", "known_error": "In our tests on 28 metals, its plasma frequencies missed the measured ones by 13% in the median and were mostly too high, most of all in the magnets Fe and FeSn, at 1.7 and 2.6 times the measured."}, "notes": ["BoltzTraP2 interpolated the bands from 408 irreducible k-points. The sums over the Fermi surface are at 300 K, without spin–orbit coupling. The plasma frequency is Drude's, unscreened. All electrons are taken to have one mean free path λ, which isn't calculated. Correlations that make electrons heavier are left out.", "These are the figures of the magnetic order that is given, and can change much with that order.", "The remaining notes are on the crystal's structure and ground state.", "r²SCAN puts the magnetic metals Cr, Fe and Co too low in energy beside many of their compounds, so one that has been made can seem unstable, most of all where that element is among its competing phases.", "r²SCAN can give a metal moments that are too large, or that the real one lacks, and can choose the wrong order."], "values": {"plasma_frequency_eV": 3.45, "rms_fermi_velocity_1e5_m_per_s": 4.05, "resistivity_times_mean_free_path_1e-16_ohm_m2": 17.8, "lowest_plasma_frequency_eV": 2.25, "highest_plasma_frequency_eV": 3.91, "resistivity_times_mean_free_path_along_best_axis_1e-16_ohm_m2": 14.0, "resistivity_times_mean_free_path_along_worst_axis_1e-16_ohm_m2": 39.1}, "structure": {"cell": {"a": 3.338, "c": 11.187}, "sites": [["Sc", "2a", 0, 0, 0], ["Fe", "4d", 0, 0.5, 0.25], ["B", "4e", 0, 0, 0.369], ["C", "2b", 0, 0, 0.5]], "relaxed_in": "r²SCAN", "starting_structure": "a guess, made by putting other elements into a structure that a learned potential had relaxed, and scaling its cell"}, "ground_state": {"method": "r²SCAN", "program": "dft", "energy_above_hull_meV_per_atom": 124, "magnetic_order": "antiferromagnetic"}, "notes_on_the_results": {"notes": ["The plasma frequency is 3.91 eV in the ab plane and 2.25 along c, with a root mean square of 3.45. On their own k-mesh, these sums have 0.29 states per eV and atom at the Fermi level.", "The resistivity times λ is 14.0 × 10⁻¹⁶ Ω m² in the ab plane and 39.1 along c, with a harmonic mean of 17.8."]}, "run_times": {"this_property": ["r²SCAN single point with band energies, 5 runs (12 atoms, 726 k-points, spin-polarised): from 10 s (bands at 72 k-points) to 23 s (bands at 408 k-points) on 16 vCPUs (AMD EPYC), summing to 89 s.", "BoltzTraP2, band interpolation and Boltzmann transport, 3 runs (12 atoms): from 8 s (12 bands, 72 irreducible k-points) to 10 s (10 bands, 408 irreducible k-points) on 4 vCPUs (AMD EPYC), summing to 26 s.", "Together these used 25 vCPU-minutes."]}}